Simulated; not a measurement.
{"formula": "BaTi8O16", "space_group": "P-1", "property": "effective masses", "method": {"name": "r²SCAN+U without spin–orbit coupling or phonons, as the bare bands' conductivity masses, averaged over each edge's carriers at 300 K", "program": "The DFT code and BoltzTraP2 26.3.1"}, "notes": ["A carrier's mass is the harmonic mean over directions.", "The distance to the next band is the least at one k-point, among the states within 0.1 eV of the edge.", "The moments are held in their order, which a real crystal may have lost at 300 K. Another order, even of nearly the same energy, can halve or double a heavy mass.", "Values are capped at 50 mₑ. A heavier mass is only rough, and the interpolation's noise can make it far too light.", "The calculated cell is nearly 4 copies of a smaller one. That folds the bands, so the next band can be the same one, brought from another wavevector.", "These masses can depend strongly on the U, and with the same U two codes differed by a quarter in one of our tests. Real carriers in such a crystal may hop as small polarons, which are left out.", "The remaining notes are on the crystal's structure and ground state.", "r²SCAN+U can choose the wrong magnetic order, or give one to a crystal that really has none.", "A U can give moments to a compound with one d electron that really has none, as it does the metal SrVO₃, and VO₂, whose ions really pair."], "caution": "Some of these results are doubtful; see the notes after them.", "values": {"electron_mass_mₑ": 9.0, "electron_masses_by_direction_mₑ": {"along a": 4.2, "at 7° from the normal to the ac plane": 15, "at 9° from the normal to the ab plane": 40}, "electron_density_of_states_mass_mₑ": 11, "effective_density_of_conduction_states_at_300_K_per_cm3": 8.6e+20, "distance_to_the_next_conduction_band_of_its_spin_eV": 0.0, "hole_mass_mₑ": 42, "hole_masses_by_direction_mₑ": {"at 8° from [101]": 23, "at 8° from [10−1]": 40, "at 6° from the normal to the ac plane": "over 50"}, "hole_density_of_states_mass_mₑ": 14, "effective_density_of_valence_states_at_300_K_per_cm3": 1.3e+21, "distance_to_the_next_valence_band_of_its_spin_eV": 0.04}, "structure": {"cell": {"a": 5.961, "b": 7.241, "c": 7.427, "alpha": 89.74, "beta": 78.45, "gamma": 78.26}, "sites": [["Ba", "1a", 0, 0, 0], ["Ti", "2i", 0.0716, 0.5082, 0.1797], ["Ti", "2i", 0.17, 0.808, 0.5109], ["Ti", "2i", 0.3415, 0.1812, 0.4618], ["Ti", "2i", 0.4178, 0.4886, 0.8203], ["O", "2i", 0.0258, 0.2996, 0.6168], ["O", "2i", 0.1482, 0.0382, 0.3587], ["O", "2i", 0.1517, 0.6478, 0.7161], ["O", "2i", 0.1612, 0.3508, 0.9505], ["O", "2i", 0.3135, 0.6408, 0.0531], ["O", "2i", 0.3288, 0.3662, 0.2882], ["O", "2i", 0.3478, 0.9585, 0.6391], ["O", "2i", 0.4812, 0.6964, 0.3904]], "relaxed_in": "r²SCAN+U (U = 1.4 eV on Ti)", "starting_structure": "a calculated one from the Alexandria database"}, "ground_state": {"method": "r²SCAN+U", "program": "dft", "energy_above_hull_meV_per_atom": 3, "magnetic_order": "antiferromagnetic"}, "notes_on_the_results": {"notes": ["Holes: 22.7 mₑ at 8° from [101], 40.1 at 8° from [10−1] and 310 at 6° from the normal to the ac plane, with a harmonic mean of 41.6. Their density-of-states mass, with all bands and valleys, is 13.7 mₑ. At the edge's own wavevector, the next band of its spin lies 0.07 eV lower. Among the states within 0.1 eV of the edge, that vertical distance falls to about 0.04 eV.", "The gap of these bands, 0.61 eV, is well under HSE06's, 1.25, but HSE06 can overstate the gaps of such compounds, so either may be the nearer."], "on_the_method": {"known_error": "We have no test on magnets or on bands as narrow as its electrons' and holes', whose masses depend strongly on the functional and the U, and whose real carriers often hop as small polarons."}}, "run_times": {"this_property": ["r²SCAN+U single point with band energies, 6 runs (50 atoms, 72 k-points, spin-polarised): from 45 s (bands at 1 k-point) to 11 min (bands at 320 k-points) on 16 vCPUs, summing to 28 min.", "BoltzTraP2, band interpolation and Boltzmann transport (50 atoms, 26 bands, 460 irreducible k-points): 8 s on 4 vCPUs (AMD EPYC).", "Together these used 7.4 vCPU-hours."]}}